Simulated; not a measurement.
{"formula": "Y2RhPt", "space_group": "Fm-3m", "property": "orbital make-up of the electronic states", "method": {"name": "r²SCAN, with Löwdin's projections of the states", "program": "our DFT code", "known_error": "In our tests on 61 crystals, our DFT code and VASP agreed within 0.05 eV on a centre and 1 point on a share nine times in ten, but another choice of orbitals often changes a share by 10 to 60% of itself, and typically moves a centre by 0.1 eV, or by 0.3 for an early metal's d and 0.7 for a metal's p."}, "notes": ["Our DFT code projects the states on free atoms' orbitals, made orthogonal by Löwdin's method, and our own script averages over energy, so counts and shares are approximate.", "A shell's centre is the mean energy of the middle 80% of its filled states, over all its element's atoms, and its marks are the means around their 10% and 90% points. Its count includes its share of the bonds, so a formally empty shell has one too.", "Energies are from the Fermi level, and states are counted down to −12 eV, or −17 for Y 4d. A shell may have gaps between its marks, so its centre is a mean and needn't be a level. Weight in a distant band can pull a mark far out, and the centre too.", "Densities of states are of both spins, and are converged to about 5%, except beside narrow peaks and in dips. Those at the Fermi level are averaged over about 0.1 eV, so beside a steep edge they take in its tail.", "The rest of the states lies in shells that aren't named, such as most elements' outer s, or in no orbital, as between the atoms. Most metals' empty p shells aren't projected on, so their neighbours' counts and shares take in part of that weight.", "The d shell of Y is wide enough to take in part of the neighbours' states, so its weight in the filled states and at the Fermi level can be too high.", "These states are calculated without spin–orbit coupling, which would split Pt 5d."], "values": {"filled_shells": {"Y 4d": {"electrons_per_atom": 2.0, "centre_eV": -2.82, "lower_mark_eV": -4.6, "upper_mark_eV": -0.7}, "Rh 4d": {"electrons_per_atom": 8.5, "centre_eV": -2.26, "lower_mark_eV": -3.5, "upper_mark_eV": -1.3}, "Pt 5d": {"electrons_per_atom": 9.0, "centre_eV": -3.67, "lower_mark_eV": -4.2, "upper_mark_eV": -2.1}}, "states_at_the_fermi_level_per_eV_per_atom": 0.43, "mean_states_per_eV_per_atom_in_ranges_from_the_fermi_level": {"−1.5 to 0 eV": 0.47, "−0.3 to 0 eV": 0.45, "0 to 0.3 eV": 0.47, "0 to 1.5 eV": 0.66}, "shares_at_the_fermi_level_percent": {"Y 4d": 43, "Rh 4d": 20, "Pt 5d": 12, "the rest": 24}, "states_at_the_fermi_level_per_eV_per_atom_of_its_element": {"Y 4d": 0.37, "Rh 4d": 0.35, "Pt 5d": 0.21}}, "structure": {"cell": {"a": 6.899}, "sites": [["Y", "8c", 0.25, 0.25, 0.25], ["Rh", "4a", 0, 0, 0], ["Pt", "4b", 0.5, 0.5, 0.5]], "relaxed_in": "r²SCAN", "starting_structure": "a calculated one from the Alexandria database"}, "ground_state": {"method": "r²SCAN", "program": "our DFT code", "energy_above_hull_meV_per_atom": 43, "magnetic_order": "none"}, "notes_on_the_results": {"notes": ["Within 1.5 eV of the Fermi level the density of states, per eV and atom and averaged over about 0.1 eV, is highest (0.91) at the upper end of that range. Within 1.5 eV of the Fermi level it is lowest (0.39) at −0.95 eV.", "The remaining notes are on the crystal's structure and ground state.", "Another structure of this formula, one from Alexandria in space group Amm2, lies 17 meV per atom below the crystal."]}, "run_times": {"this_property": ["Our DFT code, r²SCAN single point with density of states (4 atoms, 9×9×9 k-mesh, 17×17×17 k-mesh for the density of states): 27 s on 4 vCPUs (Intel Xeon)."]}}